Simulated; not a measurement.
{"formula": "Bi4Ti3O12", "space_group": "Cc", "property": "band gap under pressure", "method": {"name": "r²SCAN, from cells of slightly less and more volume with the shape and atoms relaxed, at 0 K", "program": "dft", "known_error": "In our tests of r²SCAN on nine mostly stiff crystals without moments, the gap's dE/d ln V was on average 1.0 eV from the measured one and its dE/dP 7 meV per GPa, though a soft crystal's error per GPa can be many times that."}, "notes": ["The slopes leave out spin–orbit coupling, which can change them.", "The remaining notes are on the crystal's structure and ground state.", "With spin–orbit coupling a gap in r²SCAN is usually too narrow, so it needn't be nearer the real one than the gap without."], "caution": "Some of these results are doubtful; see the notes after them.", "values": {"gap_slope_with_pressure_meV_per_GPa": 14.3, "gap_slope_with_log_volume_eV": -1.17, "least_direct_gap_slope_with_log_volume_eV": null, "hydrostatic_bulk_modulus_GPa": 81.6}, "structure": {"cell": {"a": 33.182, "b": 5.397, "c": 5.457, "beta": 90.08}, "sites": [["Bi", "4a", 0, 0.2411, 0], ["Bi", "4a", 0.0768, 0.2506, 0.4926], ["Bi", "4a", 0.2231, 0.2552, 0.474], ["Bi", "4a", 0.3564, 0.2501, 0.4682], ["Ti", "4a", 0.161, 0.2487, 0.9239], ["Ti", "4a", 0.2917, 0.2468, 0.9266], ["Ti", "4a", 0.4182, 0.2478, 0.921], ["O", "4a", 0.0394, 0.4969, 0.2196], ["O", "4a", 0.0395, 0.0021, 0.7149], ["O", "4a", 0.1088, 0.2155, 0.9177], ["O", "4a", 0.1687, 0.4665, 0.6263], ["O", "4a", 0.1787, 0.0148, 0.1738], ["O", "4a", 0.234, 0.3142, 0.879], ["O", "4a", 0.2844, 0.0405, 0.6053], ["O", "4a", 0.3014, 0.4702, 0.1718], ["O", "4a", 0.3503, 0.1766, 0.8757], ["O", "4a", 0.4014, 0.4706, 0.1771], ["O", "4a", 0.4148, 0.0499, 0.6033], ["O", "4a", 0.471, 0.301, 0.9094]], "relaxed_in": "r²SCAN", "starting_structure": "a calculated one from the Materials Project"}, "ground_state": {"method": "r²SCAN", "program": "dft", "energy_above_hull_meV_per_atom": 0, "band_gap_eV": 2.76, "band_gap_with_spin_orbit_eV": 2.56, "magnetic_order": "none"}, "notes_on_the_results": {"notes": ["With 2% less and more volume (steps of 0.02 in ln V), and the shape and atoms relaxed, the pressure changes by +1.78 and −1.49 GPa, which is a bulk modulus of 81.6 GPa. Each 1% of volume changes a by 0.39%, b by 0.23% and c by 0.38%, and the angles too.", "The r²SCAN gap changes by +21 meV when squeezed and by −25 meV when stretched, so dE/d ln V is −1.17 eV and dE/dP is 14.3 meV per GPa.", "The least direct gap changes by +16 meV when squeezed and by −25 meV when stretched. Those make no single slope. The squeezed side alone gives a dE/d ln V of −0.81 eV and the stretched side −1.25, and neither counts as a result.", "The remaining notes are on the crystal's structure and ground state.", "The ground state's band edges weren't searched for again with spin–orbit coupling, so its gap with that may be too wide.", "Without spin–orbit coupling, a wide gap in r²SCAN of an oxide of Bi is typically within about 10% of the measured edge of absorption."]}, "run_times": {"this_property": ["r²SCAN relaxation in a fixed cell, 7 runs (38 atoms, 100 k-points): from 2.1 min (5 steps) to 4.8 min (11 steps) on 16 vCPUs (AMD EPYC), summing to 26 min.", "r²SCAN single point with band energies, 3 runs (38 atoms, 25 k-points, bands at 45 k-points): 40 to 69 s each on 16 vCPUs (AMD EPYC), summing to 2.6 min.", "Together these used 7.6 vCPU-hours."]}}